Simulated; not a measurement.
{"formula": "RuPt4", "space_group": "R-3m", "property": "orbital make-up of the electronic states", "method": {"name": "r²SCAN, with Löwdin's projections of the states", "program": "our DFT code", "known_error": "In our tests on 61 crystals, our DFT code and VASP agreed within 0.05 eV on a centre and 1 point on a share nine times in ten, but another choice of orbitals often changes a share by 10 to 60% of itself, and typically moves a centre by 0.1 eV, or by 0.3 for an early metal's d and 0.7 for a metal's p."}, "notes": ["Our DFT code projects the states on free atoms' orbitals, made orthogonal by Löwdin's method, and our own script averages over energy, so counts and shares are approximate.", "A shell's centre is the mean energy of the middle 80% of its filled states, over all its element's atoms, and its marks are the means around their 10% and 90% points. Its count includes its share of the bonds, so a formally empty shell has one too.", "Energies are from the Fermi level, and states are counted down to −12 eV. A shell may have gaps between its marks, so its centre is a mean and needn't be a level. Weight in a distant band can pull a mark far out, and the centre too.", "Densities of states are of both spins, and are converged to about 5%, except beside narrow peaks and in dips. Those at the Fermi level are averaged over about 0.1 eV, so beside a steep edge they take in its tail.", "The rest of the states lies in shells that aren't named, such as most elements' outer s, or in no orbital, as between the atoms. Most metals' empty p shells aren't projected on, so their neighbours' counts and shares take in part of that weight.", "These states are calculated without spin–orbit coupling, which would split Pt 5d."], "values": {"filled_shells": {"Ru 4d": {"electrons_per_atom": 7.1, "centre_eV": -3.08, "lower_mark_eV": -6.0, "upper_mark_eV": -0.6}, "Pt 5d": {"electrons_per_atom": 8.9, "centre_eV": -3.64, "lower_mark_eV": -6.4, "upper_mark_eV": -0.8}}, "states_at_the_fermi_level_per_eV_per_atom": 1.38, "mean_states_per_eV_per_atom_in_ranges_from_the_fermi_level": {"−1.5 to 0 eV": 1.15, "−0.3 to 0 eV": 1.24, "0 to 0.3 eV": 1.25, "0 to 1.5 eV": 0.78}, "shares_at_the_fermi_level_percent": {"Pt 5d": 72, "Ru 4d": 24, "the rest": 5}, "states_at_the_fermi_level_per_eV_per_atom_of_its_element": {"Ru 4d": 1.62, "Pt 5d": 1.23}}, "structure": {"cell": {"a": 2.762, "c": 33.903}, "sites": [["Ru", "3a", 0, 0, 0], ["Pt", "6c", 0, 0, 0.2011], ["Pt", "6c", 0, 0, 0.397]], "relaxed_in": "r²SCAN", "starting_structure": "a calculated one from the Alexandria database"}, "ground_state": {"method": "r²SCAN", "program": "our DFT code", "energy_above_hull_meV_per_atom": 20, "magnetic_order": "none"}, "notes_on_the_results": {"notes": ["Within 1.5 eV of the Fermi level the density of states, per eV and atom and averaged over about 0.1 eV, is highest (1.39) at +0.05 eV. Within 1.5 eV of the Fermi level it is lowest (0.30) at the upper end of that range."]}, "run_times": {"this_property": ["Our DFT code, r²SCAN single point with density of states (5 atoms, 15×15×15 k-mesh, 27×27×27 k-mesh for the density of states): 31 s on 16 vCPUs (AMD EPYC)."]}}